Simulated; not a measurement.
{"formula": "Rb2Pu3ZrO12", "space_group": "Cm", "property": "band gap", "method": {"name": "HSE06, without phonons or spin–orbit coupling", "program": "dft", "known_error": "We have no test on such magnets, and in our tests on four magnetic dioxides of actinides HSE06 missed the measured gap by 0.3 eV on average."}, "notes": ["The least direct gap is taken within one spin.", "Spin–orbit coupling, which is left out, splits a partly filled f shell, and may change this gap markedly.", "Coordinates of k are in the reciprocal axes of the conventional cell.", "The remaining notes are on the crystal's structure and ground state.", "A partly filled 5f shell has several states in r²SCAN, and a calculation can end in one that is up to 0.1 eV per atom above the lowest, with another gap and another ranking of the magnetic orders. An order of the 5f electrons can distort a crystal far more here than it really does: in our tests it strained a cubic one by 3.5%.", "r²SCAN puts the filled 5f levels of plutonium too high and the empty ones too low, so the real gap may be much wider than r²SCAN's, as it was by 1.5 to 2 eV in our tests of three dioxides.", "r²SCAN can choose the wrong magnetic order, or give one to a crystal that really has none."], "caution": "The crystal's structure or ground state is in some doubt; see the notes after the results.", "structure": {"cell": {"a": 13.041, "b": 7.817, "c": 7.619, "beta": 123.36}, "sites": [["Rb", "2a", 0, 0, 0], ["Rb", "2a", 0.2947, 0, 0.842], ["Pu", "2a", 0.644, 0, 0.9233], ["Pu", "4b", 0.3939, 0.25, 0.4231], ["Zr", "2a", 0.6441, 0, 0.4235], ["O", "2a", 0.3254, 0, 0.3484], ["O", "2a", 0.5783, 0, 0.1101], ["O", "2a", 0.7098, 0, 0.7366], ["O", "2a", 0.9622, 0, 0.4987], ["O", "4b", 0.0142, 0.3084, 0.3571], ["O", "4b", 0.0163, 0.3124, 0.7467], ["O", "4b", 0.271, 0.3118, 0.0998], ["O", "4b", 0.2735, 0.3081, 0.4892]], "relaxed_in": "r²SCAN", "starting_structure": "a calculated one from the Alexandria database"}, "values": {"band_gap_eV": 1.98, "gap_type": "indirect", "valence_top_at": "zone-boundary point k = (0.5, 0.5, 0)", "conduction_bottom_at": "zone-boundary point k = (1, 0, −0.5)", "least_direct_gap_eV": 2.11, "least_direct_gap_at": "Γ", "band_gap_with_spin_orbit_eV": null}, "ground_state": {"method": "r²SCAN", "program": "dft", "energy_above_hull_meV_per_atom": 124, "band_gap_eV": 0.49, "band_gap_with_spin_orbit_eV": 0.36, "magnetic_order": "ferromagnetic", "kind_of_order_is_decided_in_this_method": false}, "notes_on_the_results": {"notes": ["Both edges belong to the majority spin.", "HSE06 with spin–orbit coupling isn't set up here for magnets. The change that the coupling makes in r²SCAN would leave a gap of 1.85 eV, but what it does to this partly filled shell there needn't hold in HSE06.", "The remaining notes are on the crystal's structure and ground state.", "The crystal's relaxation began in space group R-3m with 18 atoms in the primitive cell, and didn't keep that symmetry.", "The ground state's moments on plutonium are the spins alone, without the orbital moments that spin–orbit coupling brings. The real moments on plutonium, and their order, may be quite different, or they may vanish.", "The magnetic order is undecided, since an order that lay near or below parallel spins in rougher runs has no final run on this structure."]}, "run_times": {"this_property": ["HSE06 single point with band energies, 2 runs (18 atoms, 3×3×3 k-mesh, bands at 8 k-points, spin-polarised): 13 to 14 min each on 16 vCPUs (Intel Xeon).", "PBEsol+U single point, 2 runs (18 atoms, 2×2×2 k-mesh, spin-polarised): 23 to 25 s each on 4 vCPUs (Intel Xeon).", "PBEsol+U search for the lowest filling of the orbitals (18 atoms, 2×2×2 k-mesh, spin-polarised, light settings): 2.6 min on 4 vCPUs (Intel Xeon).", "Together these used 7.4 vCPU-hours."]}}